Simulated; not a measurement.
{"formula": "Cu3FeCmTi3O12", "space_group": "R-3", "property": "effective masses", "method": {"name": "r²SCAN+U without spin–orbit coupling or phonons, as the bare bands' conductivity masses, averaged over each edge's carriers at 300 K", "program": "The DFT code and BoltzTraP2 26.3.1", "known_error": "We have no test on magnets or on f bands, whose masses depend strongly on the functional and the U."}, "notes": ["A carrier's mass is the harmonic mean over directions.", "The distance to the next band is the least at one k-point, among the states within 0.1 eV of the edge.", "A density-of-states mass is that of one band with both spins which would hold as many carriers.", "The moments are held in their order, which a real crystal may have lost at 300 K. Another order, even of nearly the same energy, can halve or double a heavy mass.", "These masses can depend strongly on the U, and with the same U two codes differed by a quarter in one of our tests. Real carriers in such a crystal may hop as small polarons, which are left out.", "In reality an actinide's 5f bands are much changed by spin–orbit coupling and by correlation, which are left out, so the figures for any edge that is made of them are only a rough guide.", "Coordinates of k are in the reciprocal axes of the conventional cell.", "The remaining notes are on the crystal's structure and ground state.", "Nearly all the compounds of Cm from which the hull is built are copies of like elements' compounds, so a missing competing phase is likelier than usual.", "r²SCAN binds monovalent Cu in oxides too weakly against divalent Cu and the metal, by about 0.1 eV for each Cu atom in our test against measurement. So it makes Cu₂O unstable against CuO and Cu, though the real one is stable.", "r²SCAN+U can choose the wrong magnetic order, or give one to a crystal that really has none."], "caution": "Some of these results are doubtful; see the notes after them.", "structure": {"cell": {"a": 10.526, "c": 6.427}, "sites": [["Cu", "9d", 0.5, 0, 0.5], ["Fe", "3a", 0, 0, 0], ["Cm", "3b", 0, 0, 0.5], ["Ti", "9e", 0.5, 0, 0], ["O", "18f", 0.0172, 0.1624, 0.1858], ["O", "18f", 0.0417, 0.2592, 0.5841]], "relaxed_in": "r²SCAN+U (U = 2.5 eV on Fe and 1.4 eV on Ti)", "starting_structure": "a guess, made by putting other elements into another crystal's structure, with its cell estimated from like compounds, by learned potentials and a fit to DFT's volumes"}, "values": {"electron_mass_mₑ": 1.5, "electron_masses_by_direction_mₑ": {"in the ab plane": 1.4, "along c": 1.8}, "electron_density_of_states_mass_mₑ": 0.87, "effective_density_of_conduction_states_at_300_K_per_cm3": 2e+19, "conduction_bottom_at": "Γ", "distance_to_the_next_conduction_band_of_its_spin_eV": 0.15, "distance_to_the_conduction_bottom_of_the_other_spin_eV": 0.67, "hole_mass_mₑ": 1.4, "hole_masses_by_direction_mₑ": {"in the ab plane": 1.4, "along c": 1.4}, "hole_density_of_states_mass_mₑ": 1.5, "effective_density_of_valence_states_at_300_K_per_cm3": 4.4e+19, "valence_top_at": "zone-boundary point k = (0, 1, 0.5)", "distance_to_the_next_valence_band_of_its_spin_eV": 0.0, "distance_to_the_valence_top_of_the_other_spin_eV": 0.32}, "ground_state": {"method": "r²SCAN+U", "program": "dft", "energy_above_hull_meV_per_atom": 19, "magnetic_order": "ferrimagnetic"}, "notes_on_the_results": {"notes": ["Two bands of one spin meet at the valence top, to within 5 meV.", "The gap of these bands, 0.89 eV, is well under HSE06's, 2.81, so their edges may be other states than the real ones, or have other shapes.", "The remaining notes are on the crystal's structure and ground state.", "The crystal has moments on Cu, which has no U, and in our tests on such compounds the gap in r²SCAN+U was typically a third of HSE06's."]}, "run_times": {"this_property": ["r²SCAN+U single point with band energies, 5 runs (20 atoms, 6×6×6 k-mesh, spin-polarised): from 53 s (bands at 50 k-points) to 2.4 min (bands at 320 k-points) on 16 vCPUs (Intel Xeon), summing to 9.8 min.", "BoltzTraP2, band interpolation and Boltzmann transport (20 atoms, 10 bands, 535 irreducible k-points): 9 s on 4 vCPUs (Intel Xeon).", "Together these used 2.6 vCPU-hours."]}}